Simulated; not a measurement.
{"formula": "MgNiFe4O8", "space_group": "C2/m", "property": "quasiparticle band gap", "method": {"name": "G₀W₀ from r²SCAN, without phonons or spin–orbit coupling, but for the values that name the coupling", "program": "VASP 6.6.1", "known_error": "In our tests on 16 magnetic insulators of 3d metals, G₀W₀ from r²SCAN missed the measured gap, mostly an optical one, by 0.35 eV on average and by 1.1 at worst, and was usually too narrow."}, "notes": ["The least direct gap is taken within one spin.", "VASP gives the quasiparticle levels, in the ground state's magnetic order, and our own scripts extrapolate them in k-points and basis and interpolate them between k-points.", "Coordinates of k are in the reciprocal axes of the conventional cell.", "The remaining notes are on the crystal's structure and ground state.", "r²SCAN+U can choose the wrong magnetic order, or give one to a crystal that really has none."], "caution": "Some of these results are doubtful; see the notes after them.", "values": {"band_gap_eV": 1.97, "gap_type": "between opposite spins", "valence_top_at": "Γ", "conduction_bottom_at": "Γ", "least_direct_gap_eV": 2.23, "least_direct_gap_at": "zone-boundary point k = (1, 0, 0)", "numerical_error_eV": 0.12, "band_gap_with_spin_orbit_eV": 1.97, "band_gap_in_r²SCAN_eV": 0.63, "distance_between_the_two_spins'_valence_tops_eV": 0.24, "distance_between_the_two_spins'_conduction_bottoms_eV": 0.66, "quasiparticle_weight_at_valence_top": 0.7, "quasiparticle_weight_at_conduction_bottom": 0.64}, "measured": ["Measured on MgFe4NiO8 (alloy, Fd-3m): band gap 1.92 eV (nanostructure, UV-visible spectroscopy).", "Measured on MgFe4NiO8 (alloy, Fd-3m): band gap 1.85 eV (nanostructure, diffuse reflectance)."], "structure": {"cell": {"a": 10.187, "b": 5.934, "c": 5.905, "beta": 124.88}, "sites": [["Mg", "2a", 0, 0, 0], ["Ni", "2c", 0, 0, 0.5], ["Fe", "4f", 0.25, 0.25, 0.5], ["Fe", "4i", 0.3799, 0, 0.1308], ["O", "4i", 0.2472, 0, 0.2627], ["O", "4i", 0.2486, 0, 0.7366], ["O", "8j", 0.0107, 0.2413, 0.2612]], "relaxed_in": "r²SCAN+U (U = 2.4 eV on Ni and 2.5 eV on Fe)", "starting_structure": "a calculated one from the Materials Project"}, "ground_state": {"method": "r²SCAN+U", "program": "our DFT code", "energy_above_hull_meV_per_atom": 1, "band_gap_eV": 1.63, "magnetic_order": "ferrimagnetic"}, "notes_on_the_results": {"notes": ["The d orbitals of Fe and Ni are filled as in the ground state, but neither r²SCAN nor G₀W₀ has a U.", "The valence top is in the majority spin, and the conduction bottom in the other.", "The valence top of the majority spin lies 0.24 eV above the other spin's, and the conduction bottom of the minority spin lies 0.66 eV below the other spin's. The two bottoms lie 0.64 eV apart in r²SCAN+U and 0.84 eV apart in r²SCAN.", "By their charge within the atoms' spheres, at the nearest k-points that were calculated, the states at the top are 54% O p, 20% Fe d and 16% Ni d, and those at the bottom 81% Fe d. Those at the other spin's bottom are 80% Fe d and 11% O p. In these runs r²SCAN's own gap is 0.63 eV. The electrons' permittivity ε∞, in the RPA on r²SCAN's orbitals, is 7.1 on the finest mesh. The quasiparticles' weights Z are 0.70 at the top and 0.64 at the bottom.", "Convergence: meshes of 4 and 8 k-points, with the screening and the empty bands cut off at 100 eV, put the two edge states 2.09 eV apart. Extrapolating the mesh changes that by +0.02 eV, and extrapolating the basis by −0.15 eV. These steps are numerical, and only their sum is G₀W₀'s gap. The basis's effect was found on a coarse mesh, with cutoffs of up to 370 eV, and carried to these states by a fit on their orbitals. The gap's numerical error is about ±0.12 eV, mostly from the basis. The error of the conduction bottoms' distance is about ±0.08 eV.", "With spin–orbit coupling and the spins along c, the gap is 1.97 eV and the two spins' conduction bottoms lie 0.65 eV apart. The shifts are those of like states in PBEsol+U, at the edges' k-points and others near them in energy. They are found in a fixed potential, so any reordering of the d orbitals is left out. Self-consistent r²SCAN+U was tried first, but didn't finish, or didn't reach this state or find its like levels."]}, "run_times": {"this_property": ["VASP, G₀W₀@r²SCAN quasiparticle energies with ground states in r²SCAN+U and r²SCAN, 2 runs (14 atoms, 400 bands, 100 eV screening cutoff, spin-polarised): 5.5 min (4 k-points) and 11 min (2×2×2 k-mesh) on 16 vCPUs (AMD EPYC).", "VASP, G₀W₀@r²SCAN quasiparticle energies with ground states in r²SCAN+U and r²SCAN, 2 runs (14 atoms, 4 k-points, spin-polarised): 23 min (1,472 bands, 260 eV screening cutoff) and 84 min (2,432 bands, 370 eV screening cutoff) on 32 vCPUs (AMD EPYC).", "VASP, r²SCAN+U band energies with and without spin–orbit coupling, including ground states in r²SCAN+U and r²SCAN, with its SCF unconverged (14 atoms, 4 k-points, spin-polarised): 24 min on 16 vCPUs (AMD EPYC).", "VASP, PBEsol+U band energies with and without spin–orbit coupling, including ground states in r²SCAN+U, r²SCAN and PBEsol+U (14 atoms, 4 k-points, spin-polarised): 3.6 min on 16 vCPUs (AMD EPYC).", "Together these used 69 vCPU-hours."]}}